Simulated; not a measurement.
{"formula": "FrMnHP3O10", "space_group": "C2", "property": "band gap", "method": {"name": "HSE06, without phonons or spin–orbit coupling, but for the values that name the coupling", "program": "dft", "known_error": "In our tests on 44 magnetic insulators of 3d metals, HSE06 missed the measured gap, mostly an edge of absorption, by 0.7 eV on average, and was usually too wide."}, "notes": ["Whether the gap is direct is judged in the zone of the magnetic cell, which is twice as large as the crystal's primitive cell and folds its bands.", "Excitations within a partly filled d shell can absorb light far below this gap.", "That is with the moments along c, and is only an estimate, since a magnet's band edges may be other states in the two methods.", "The remaining notes are on the crystal's structure and ground state.", "Nearly all the compounds of Fr from which the hull is built are copies of like elements' compounds, so a missing competing phase is likelier than usual.", "r²SCAN+U can choose the wrong magnetic order, or give one to a crystal that really has none."], "structure": {"cell": {"a": 8.956, "b": 8.748, "c": 6.576, "beta": 113.01}, "sites": [["Fr", "2a", 0, 0, 0], ["Mn", "2b", 0, 0.3339, 0.5], ["H", "2b", 0, 0.7456, 0.5], ["P", "2a", 0, 0.4345, 0], ["P", "4c", 0.1765, 0.6159, 0.39], ["O", "4c", 0.0509, 0.7406, 0.357], ["O", "4c", 0.0648, 0.3478, 0.8571], ["O", "4c", 0.1419, 0.5483, 0.1473], ["O", "4c", 0.1502, 0.1699, 0.5247], ["O", "4c", 0.1637, 0.4855, 0.5363]], "relaxed_in": "r²SCAN+U (U = 1.7 eV on Mn)", "starting_structure": "a guess, made by putting other elements into another crystal's structure, with its cell estimated from like compounds, by learned potentials and a fit to DFT's volumes"}, "values": {"band_gap_eV": 2.86, "gap_type": "indirect", "least_direct_gap_eV": 3.2, "band_gap_with_spin_orbit_eV": 2.86, "sizes_of_the_largest_moments_within_atomic_spheres_μB": {"Mn": 3.35}}, "ground_state": {"method": "r²SCAN+U", "program": "dft", "energy_above_hull_meV_per_atom": 0, "band_gap_eV": 1.22, "band_gap_with_spin_orbit_eV": 1.22, "magnetic_order": "antiferromagnetic"}, "notes_on_the_results": {"notes": ["Spin–orbit coupling doesn't change the gap in r²SCAN+U on this structure, and so is taken not to change HSE06's."]}, "run_times": {"this_property": ["HSE06 single point with band energies (32 atoms, 9 k-points, bands at 5 k-points, spin-polarised): 40 s on 32 vCPUs (Intel Xeon)."]}}